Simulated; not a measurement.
{"formula": "In3Ga2Sn3", "space_group": "P-1", "property": "Bader charges", "method": {"name": "r²SCAN, with Bader's analysis of the density", "program": "our DFT code", "known_error": "In our tests on over 100 crystals, our DFT code's and VASP's mean charges of an element differed by 0.01 e in the median, and by about 0.3 e at most, in perchlorates, where our DFT code's match a calculation with all the electrons."}, "notes": ["Sites are numbered by element in the order of the structure's list, and are given only where an element's atoms differ by 0.05 e or more.", "A Bader charge is not an oxidation state: in a salt it's usually smaller, and in an alloy it also counts how the atoms share the space.", "Our own script averages the atoms' charges, and gives any maximum of the density on a bond between two like atoms of a non-metal or metalloid to those atoms.", "Electrons between the atoms, as in an electride, count as an atom's unless the density has a maximum there.", "The values leave out spin–orbit coupling.", "The remaining notes are on the crystal's structure and ground state.", "r²SCAN puts grey tin, the reference for Sn, about 0.1 eV per atom too far below white tin, the metal (against the real difference in Mehl et al., arXiv:2010.07168). So a metal's formation energy can be about 0.1 eV too high for each Sn atom, as our fit to measured intermetallics also finds, with a wide scatter. That changes its energy above the hull only where elemental Sn is a competing phase."], "caution": "The crystal's structure or ground state is in some doubt; see the notes after the results.", "structure": {"cell": {"a": 4.257, "b": 4.364, "c": 11.144, "alpha": 94.75, "beta": 93.49, "gamma": 93.84}, "sites": [["In", "1a", 0, 0, 0], ["In", "2i", 0.0915, 0.5868, 0.2277], ["Ga", "2i", 0.2141, 0.3033, 0.5043], ["Sn", "1e", 0.5, 0.5, 0], ["Sn", "2i", 0.3759, 0.8907, 0.6758]], "relaxed_in": "r²SCAN", "starting_structure": "a calculated one from the Alexandria database"}, "values": {"mean_charges_e": {"In": 0.15, "Ga": -0.06, "Sn": -0.11}, "charges_of_unlike_sites_e": {"Sn1": -0.16, "Sn2": -0.08}, "mean_basin_volumes_Å3": {"In": 26.0, "Ga": 20.3, "Sn": 28.9}}, "ground_state": {"method": "r²SCAN", "program": "our DFT code", "energy_above_hull_meV_per_atom": 118, "magnetic_order": "none"}, "notes_on_the_results": {"notes": ["The remaining notes are on the crystal's structure and ground state.", "The crystal's relaxation moved far from the starting structure.", "Started from a learned potential's guess instead, DFT relaxes the crystal into another form, with space group P-1 and 24.95 Å³ per atom, which is 28 meV per atom lower, and which the energy above the hull doesn't count."]}, "run_times": {"this_property": ["Our DFT code, r²SCAN single point with Bader charges (8 atoms, 480 k-points): 21 s on 16 vCPUs (Intel Xeon)."]}}